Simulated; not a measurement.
{"material": "amorphous SiO₂/largely crystalline HfO₂ with an oxide layer of 75% Sn and 25% Tc", "family": "dipole layers between amorphous silica and largely crystalline hafnia", "design": {"dopant": "Tc", "codopant": "Sn", "share": 75}, "added_cations_1e14_per_cm2": {"Sn": 5.44, "Tc": 1.81}, "method": "Learned potentials made this structure. NEP89 quenched the two films, and PET-MAD relaxed them, and then, with every mass set to 25 u, melted the middle of the stack at 5000 K, held it at 3200 K for 4.5 ps, cooled it to 1400 K in 9 ps and then to 100 K, and relaxed it. r²SCAN at 500 eV (PAW, Γ point, dipole correction) then relaxed it for up to 12 steps, towards 0.12 eV/Å. Atoms tagged 0 stayed where the potentials put them, and those tagged 2 moved as one body. The undoped stacks' and crystalline oxides' values were calculated beforehand in the DFT code, with the same PAW files. A threshold shift is the vacuum step of a blank, which is the same stack with a layer of HfO₂, less this stack's. In trials with Tc alone, no chain of bonds joined the silica to the hafnia in 8 of 11 cells. The shift of such a cell is that of two separate faces with the oxide between them, and not of a bonded gate stack.", "check_against_measurements": "This method missed its check: for six elements, differences between mean shifts were 0.32 V off, where 0.25 was allowed and predicting no change gives 0.44. That supports a large change's direction, and not its size. The other quantities are unchecked. No measured shift was compared for Sn. No measured shift was compared for Tc.", "limits": "There is no silicon channel, gate metal or fixed charge, and the layer was put at the interface by hand. The potentials have no explicit long-range electrostatics. PET-MAD's energies favour large dipoles more than r²SCAN's do, so it probably exaggerates differences between layers. The slab's free faces can set its gap. The melt's height is fixed by an assumed volume for each oxide, which the added thickness mostly repeats.", "note": "This is one small glass. Its step scatters from glass to glass by 0.6 to 1.2 V, depending on the layer, so only the mean of many is a prediction. A state's shares are as the DFT code divides it among the atoms, and another division would give other shares.", "zero_of_the_shifts": "The blank only adds HfO₂ to HfO₂, which should shift nothing, yet its vacuum step lies 0.26 ± 0.05 V from that of the stack with no layer, for an unknown cause. So the zero of these shifts is unsure by about that much, and those from the blank were mostly more negative than the measured ones.", "threshold_shift_of_all_cells_V": {"mean": 0.016, "standard_error": 0.079, "cells": 110, "mean_from_the_stack_with_no_layer": 0.303}, "r2SCAN": {"vacuum_step_hafnia_less_silica_eV": -1.75, "slab_gap_eV": 2.167, "highest_filled_state_shares": {"O": 0.96, "Si": 0.01, "Hf": 0.02, "Sn": 0.01, "Tc": 0.0}, "lowest_empty_state_shares": {"O": 0.5, "Si": 0.0, "Hf": 0.01, "Sn": 0.03, "Tc": 0.46}, "threshold_shift_V": 0.142, "largest_force_left_eV_per_angstrom": 0.568, "dopants": {"Sn": {"effective_coordination_number": 4.6, "oxygen_bond_angstrom": 2.011, "share_of_its_oxygens_on_Si": 0.44, "share_of_its_oxygens_on_Hf": 0.4}, "Tc": {"effective_coordination_number": 3.89, "oxygen_bond_angstrom": 1.711, "share_of_its_oxygens_on_Si": 0.0, "share_of_its_oxygens_on_Hf": 0.25}}, "Si_O_Si_bridges": 41, "oxygens_on_one_Si": 14, "O_O_bonds": 0}, "structure_from_the_learned_potentials": {"cell_angstrom": [10.5, 10.5, 30.0], "elements": "O O O Si O Si O Si O O O Si Si O Si O Si O O Si O O O Si Si O O O Si Si O Si O Si O Si O Si O Si O O Si O Si O O O O Si O O O O O O O O O O Si O Si O Si O O O O O Si O Hf Hf O Hf O O O O O O Hf O Hf Hf O Hf O Hf O O O O O Hf Hf Hf O O Hf O Hf O O O O Hf Hf O O O Hf O O O Hf O O Hf O O O Hf O O O O O O Hf O Hf O O O Hf O O Hf O O Hf O Sn O Tc O O Sn O O O O O O Sn O O Tc O Sn O Sn O O O O Sn O O", "tags": "111010011010001111101001000000111001010101100100101101010011110010001110222112122122121111221112111212121121212122121122212221212111212212121221111111111111111111111111111", "positions_angstrom": [[2.559, 5.807, 9.903], [1.129, 8.348, 12.023], [4.52, 0.221, 9.748], [3.048, 6.274, 8.445], [5.77, 6.039, 9.994], [3.704, 4.766, 5.979], [3.866, 1.414, 7.49], [5.068, 9.572, 10.757], [0.313, 5.635, 14.5], [5.513, 8.206, 5.365], [8.97, 6.732, 10.971], [8.765, 9.824, 6.297], [5.03, 0.634, 8.306], [2.208, 0.648, 5.541], [0.381, 4.6, 13.254], [5.988, 10.335, 11.801], [5.644, 7.305, 8.997], [10.166, 0.197, 11.754], [8.391, 1.4, 9.855], [8.962, 6.721, 6.488], [4.199, 4.843, 11.696], [8.94, 5.704, 7.768], [10.147, 10.12, 5.453], [2.664, 4.736, 11.105], [7.987, 1.631, 8.284], [7.657, 6.452, 5.518], [0.04, 3.918, 8.925], [5.44, 9.821, 7.415], [5.764, 9.775, 5.808], [8.961, 4.293, 8.565], [1.58, 5.062, 12.249], [7.228, 10.164, 12.808], [0.675, 1.378, 9.107], [3.611, 1.467, 5.889], [2.461, 5.691, 5.376], [5.575, 5.758, 11.597], [8.666, 0.412, 7.487], [9.065, 1.343, 11.301], [1.766, 6.825, 7.623], [0.754, 10.232, 9.073], [6.324, 6.992, 7.562], [8.26, 4.402, 10.004], [2.26, 9.443, 11.583], [6.371, 1.542, 8.357], [6.106, 6.777, 5.956], [7.998, 1.139, 12.534], [8.414, 3.063, 7.635], [5.112, 5.533, 5.553], [9.96, 9.351, 9.527], [1.471, 6.856, 6.014], [6.048, 8.601, 9.874], [0.498, 8.651, 15.673], [4.819, 0.511, 5.213], [3.788, 8.888, 11.49], [8.879, 8.308, 6.893], [6.963, 5.041, 12.068], [3.632, 4.993, 7.6], [3.628, 3.132, 5.567], [8.215, 8.932, 12.416], [10.216, 2.548, 11.236], [10.302, 10.088, 16.08], [5.615, 7.136, 12.46], [1.202, 9.896, 5.959], [1.726, 8.403, 5.48], [8.441, 5.266, 11.393], [1.096, 9.805, 7.564], [4.09, 7.516, 8.643], [7.354, 10.024, 5.48], [9.454, 4.672, 12.497], [1.966, 9.877, 10.055], [0.698, 2.792, 9.894], [10.402, 6.494, 5.747], [4.141, 9.374, 24.353], [9.398, 9.369, 24.365], [5.288, 0.621, 24.787], [3.228, 9.415, 20.665], [0.578, 0.374, 17.252], [0.362, 2.369, 22.969], [2.494, 6.776, 16.664], [5.614, 5.873, 22.968], [5.284, 4.124, 24.782], [0.651, 3.061, 13.791], [4.137, 5.87, 24.353], [8.144, 2.369, 22.782], [5.743, 0.731, 19.428], [1.479, 0.621, 23.251], [9.545, 4.386, 20.396], [0.647, 6.777, 16.067], [9.554, 7.473, 20.681], [8.294, 5.906, 20.755], [0.365, 9.371, 22.97], [8.139, 5.872, 22.782], [1.792, 0.631, 21.041], [6.222, 4.005, 17.31], [7.035, 5.885, 19.237], [1.474, 7.62, 23.247], [5.829, 4.114, 19.437], [3.189, 2.396, 20.655], [7.006, 7.683, 21.165], [2.848, 0.626, 24.726], [0.582, 0.626, 19.235], [0.041, 7.615, 24.78], [3.042, 5.886, 20.633], [5.284, 7.621, 24.784], [9.937, 2.362, 19.059], [9.553, 0.67, 20.841], [8.102, 0.621, 24.744], [5.764, 7.642, 19.47], [4.139, 2.37, 24.355], [7.4, 8.939, 18.948], [2.887, 5.867, 22.764], [4.311, 0.676, 20.933], [1.475, 4.119, 23.248], [2.893, 9.382, 22.765], [6.004, 0.973, 17.293], [5.619, 9.374, 22.974], [8.555, 2.426, 20.603], [8.25, 2.343, 16.282], [2.844, 4.122, 24.721], [9.396, 2.366, 24.365], [0.359, 5.868, 22.965], [1.754, 4.068, 21.086], [8.099, 7.622, 24.739], [6.729, 4.122, 23.264], [0.041, 4.118, 24.783], [2.7, 4.378, 14.749], [2.892, 2.369, 22.764], [4.292, 4.259, 20.812], [2.845, 7.623, 24.716], [1.944, 9.286, 19.134], [8.494, 9.391, 20.648], [3.73, 4.208, 17.159], [9.393, 5.867, 24.364], [7.028, 0.469, 21.003], [8.098, 4.12, 24.738], [8.148, 9.379, 22.783], [0.587, 7.776, 19.365], [0.045, 0.618, 24.785], [1.731, 7.621, 21.12], [6.734, 0.622, 23.268], [4.657, 2.412, 19.192], [5.618, 2.371, 22.974], [6.729, 7.622, 23.265], [8.763, 9.794, 16.533], [4.409, 6.276, 16.835], [9.926, 9.419, 19.195], [6.598, 2.446, 16.516], [4.235, 7.562, 20.864], [0.892, 4.224, 17.042], [6.382, 7.583, 14.229], [4.784, 9.434, 19.225], [7.146, 2.421, 19.229], [10.25, 0.457, 14.718], [1.487, 5.847, 19.218], [6.577, 9.599, 14.203], [4.968, 6.415, 14.986], [9.781, 8.506, 11.304], [4.464, 5.969, 18.881], [7.947, 7.153, 15.366], [2.388, 3.622, 16.207], [2.497, 1.967, 15.984], [8.007, 8.099, 17.129], [5.885, 2.523, 15.005], [0.682, 3.961, 19.217], [5.944, 7.574, 17.359], [2.313, 0.227, 12.62], [7.047, 4.114, 21.15], [2.148, 3.286, 10.467], [0.734, 1.179, 13.249], [1.974, 2.384, 19.04], [9.84, 7.069, 17.677]]}, "structure_after_r2SCAN": {"cell_angstrom": [10.5, 10.5, 30.0], "elements": "O O O Si O Si O Si O O O Si Si O Si O Si O O Si O O O Si Si O O O Si Si O Si O Si O Si O Si O Si O O Si O Si O O O O Si O O O O O O O O O O Si O Si O Si O O O O O Si O Hf Hf O Hf O O O O O O Hf O Hf Hf O Hf O Hf O O O O O Hf Hf Hf O O Hf O Hf O O O O Hf Hf O O O Hf O O O Hf O O Hf O O O Hf O O O O O O Hf O Hf O O O Hf O O Hf O O Hf O Sn O Tc O O Sn O O O O O O Sn O O Tc O Sn O Sn O O O O Sn O O", "tags": "111010011010001111101001000000111001010101100100101101010011110010001110222112122122121111221112111212121121212122121122212221212111212212121221111111111111111111111111111", "positions_angstrom": [[2.576, 5.815, 9.905], [1.168, 8.328, 12.009], [4.527, 0.225, 9.754], [3.048, 6.274, 8.445], [5.788, 6.059, 10.003], [3.704, 4.766, 5.979], [3.866, 1.414, 7.49], [5.103, 9.574, 10.74], [0.367, 5.522, 14.479], [5.513, 8.206, 5.365], [9.017, 6.714, 11.025], [8.765, 9.824, 6.297], [5.03, 0.634, 8.306], [2.208, 0.648, 5.541], [0.427, 4.53, 13.204], [6.003, 10.354, 11.794], [5.646, 7.313, 8.993], [10.236, 0.221, 11.772], [8.432, 1.397, 9.843], [8.962, 6.721, 6.488], [4.227, 4.835, 11.69], [8.94, 5.704, 7.768], [10.147, 10.12, 5.453], [2.699, 4.729, 11.085], [7.987, 1.631, 8.284], [7.657, 6.452, 5.518], [0.04, 3.918, 8.925], [5.44, 9.821, 7.415], [5.764, 9.775, 5.808], [8.961, 4.293, 8.565], [1.6, 5.067, 12.212], [7.276, 10.23, 12.766], [0.728, 1.372, 9.107], [3.611, 1.467, 5.889], [2.461, 5.691, 5.376], [5.606, 5.749, 11.596], [8.666, 0.412, 7.487], [9.134, 1.364, 11.276], [1.766, 6.825, 7.623], [0.779, 10.229, 9.072], [6.324, 6.992, 7.562], [8.273, 4.411, 10.009], [2.323, 9.392, 11.545], [6.371, 1.542, 8.357], [6.106, 6.777, 5.956], [8.052, 1.18, 12.488], [8.414, 3.063, 7.635], [5.112, 5.533, 5.553], [9.976, 9.367, 9.545], [1.471, 6.856, 6.014], [6.085, 8.611, 9.856], [0.87, 8.54, 15.376], [4.819, 0.511, 5.213], [3.843, 8.828, 11.449], [8.879, 8.308, 6.893], [6.986, 5.029, 12.072], [3.632, 4.993, 7.6], [3.628, 3.132, 5.567], [8.237, 8.987, 12.352], [10.261, 2.567, 11.2], [10.757, 9.923, 16.027], [5.633, 7.113, 12.491], [1.202, 9.896, 5.959], [1.726, 8.403, 5.48], [8.469, 5.244, 11.411], [1.096, 9.805, 7.564], [4.09, 7.516, 8.643], [7.354, 10.024, 5.48], [9.476, 4.603, 12.5], [1.999, 9.832, 10.028], [0.735, 2.799, 9.869], [10.402, 6.494, 5.747], [4.9, 8.846, 24.339], [10.157, 8.841, 24.351], [6.047, 0.092, 24.773], [3.918, 8.9, 20.662], [1.182, -0.014, 17.206], [1.121, 1.84, 22.954], [2.64, 6.785, 17.116], [6.372, 5.344, 22.954], [6.043, 3.595, 24.768], [0.824, 3.018, 13.711], [4.896, 5.342, 24.338], [8.903, 1.841, 22.768], [6.475, 0.14, 19.427], [2.238, 0.092, 23.236], [10.228, 3.825, 20.444], [1.047, 6.709, 15.866], [10.274, 6.849, 20.411], [8.984, 5.361, 20.726], [1.124, 8.842, 22.956], [8.898, 5.344, 22.767], [2.537, 0.117, 21.032], [6.764, 3.382, 17.316], [7.6, 5.341, 19.277], [2.233, 7.091, 23.232], [6.561, 3.508, 19.413], [3.93, 1.853, 20.636], [7.785, 7.174, 21.152], [3.607, 0.097, 24.711], [1.295, 0.096, 19.21], [0.8, 7.087, 24.766], [3.712, 5.401, 20.63], [6.043, 7.093, 24.769], [10.636, 1.828, 19.11], [10.302, 0.091, 20.832], [8.861, 0.093, 24.729], [6.438, 7.136, 19.546], [4.898, 1.842, 24.341], [8.006, 8.581, 18.959], [3.646, 5.339, 22.749], [5.066, 0.134, 20.951], [2.234, 3.59, 23.234], [3.652, 8.853, 22.751], [6.747, 0.394, 17.287], [6.378, 8.845, 22.959], [9.238, 1.834, 20.615], [9.061, 1.949, 16.581], [3.603, 3.594, 24.707], [10.155, 1.838, 24.35], [1.118, 5.34, 22.95], [2.491, 3.536, 21.105], [8.858, 7.093, 24.724], [7.488, 3.593, 23.25], [0.8, 3.589, 24.768], [2.766, 4.625, 14.778], [3.65, 1.84, 22.75], [4.99, 3.775, 20.681], [3.604, 7.094, 24.701], [2.666, 8.849, 19.084], [9.258, 8.82, 20.602], [4.289, 4.195, 16.888], [10.152, 5.339, 24.35], [7.796, -0.025, 20.997], [8.857, 3.592, 24.724], [8.907, 8.85, 22.768], [1.378, 7.266, 19.124], [0.804, 0.09, 24.771], [2.436, 7.152, 21.008], [7.492, 0.094, 23.253], [5.366, 1.82, 19.168], [6.377, 1.843, 22.96], [7.488, 7.094, 23.251], [9.252, 9.569, 16.558], [4.63, 6.348, 16.983], [10.649, 8.887, 19.128], [7.394, 1.891, 16.578], [4.981, 7.062, 20.991], [1.473, 3.708, 17.1], [6.431, 7.702, 14.201], [5.418, 8.893, 19.222], [7.853, 1.87, 19.2], [10.575, 0.453, 14.801], [2.106, 5.269, 19.254], [6.664, 9.695, 14.189], [4.845, 6.878, 15.127], [9.817, 8.497, 11.302], [4.909, 5.743, 18.872], [8.079, 7.178, 15.148], [2.883, 3.546, 16.051], [3.118, 1.986, 15.506], [8.442, 7.856, 17.009], [6.883, 1.949, 14.989], [1.369, 3.402, 19.304], [6.525, 7.142, 17.436], [2.432, 0.185, 12.57], [7.762, 3.538, 21.138], [2.191, 3.286, 10.435], [0.877, 1.136, 13.218], [2.683, 1.872, 19.048], [10.262, 6.82, 17.386]]}, "run_times": ["melt and quench of 2 cells with the learned potential PET-MAD, 64 runs (171 atoms): 4,347 to 7,940 s each on 4 vCPUs (AMD EPYC).", "r²SCAN relaxation, 126 runs (171 atoms): 133 to 1,594 s each on 16 vCPUs (AMD EPYC, Intel Xeon).", "HSE06 single point, 4 runs (171 atoms): 742 to 1,314 s each on 16 vCPUs (AMD EPYC)."]}